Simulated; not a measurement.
{"formula": "La7Pt2Au2", "space_group": "Imm2", "property": "Mössbauer parameters", "of": {"nucleus": "197Au"}, "method": {"name": "r²SCAN", "program": "dft", "known_error": "Those of linear gold(I) were 11 to 38% too small, and those of square-planar gold(III) up to 1.9 mm/s off, most of all where the measured one is near zero. These runs use the DFT code's usual PAW data, as the ground state did."}, "notes": ["The hyperfine field rests on the calculated magnetic order, leaves out its orbital and dipolar parts, which can be as large, and isn't given as a value. It has hardly been tested at this nucleus, and may be several times off.", "Spin–orbit coupling is left out, which can move the gradients at and beside Pt and Au. In our tests it moved some heavy elements' by next to nothing, and Bi's in Bi₂Se₃ by over half.", "The gradients are those of the magnetic state, whose order, uneven filling of the orbitals or slight distortion can give a site a gradient or an asymmetry that the structure's symmetry forbids.", "The line was fitted to shifts from −1.47 to +2.45 mm/s, so one outside that range may be further off.", "The remaining notes are on the crystal's structure and ground state.", "r²SCAN can give a metal moments that are too large, or that the real one lacks, and can choose the wrong order."], "values": {"sites": {"Au": {"isomer_shift_mm_per_s": null, "quadrupole_splitting_mm_per_s": -2.26, "Vzz_1e21_V_per_m2": -20.9, "asymmetry": 0.35, "Vzz_axis": "at 83° to its shortest bond (to La)", "contact_hyperfine_field_T": null}}}, "structure": {"cell": {"a": 4.082, "b": 16.436, "c": 10.041}, "sites": [["La", "2a", 0, 0, 0], ["La", "4d", 0, 0.1067, 0.3664], ["La", "4d", 0, 0.307, 0.581], ["La", "4d", 0, 0.384, 0.2178], ["Pt", "2a", 0, 0, 0.6295], ["Pt", "2b", 0, 0.5, 0.7136], ["Au", "4d", 0, 0.2382, 0.8717]], "relaxed_in": "r²SCAN", "starting_structure": "a calculated one from the Alexandria database"}, "ground_state": {"method": "r²SCAN", "program": "dft", "energy_above_hull_meV_per_atom": 43, "magnetic_order": "ferromagnetic", "kind_of_order_is_decided_in_this_method": false}, "notes_on_the_results": {"notes": ["The parameters are for atoms at rest. Velocities are for the γ ray of 77.3 keV. The splitting has the sign of eQVzz, for the ground level's tabulated quadrupole moment Q of +547 mb (Stone, IAEA, INDC(NDS)-0833, 2021).", "At Au the isomer shift comes out as +7.60 mm/s.", "At Au the calculation gives a contact hyperfine field of +5.6 T, counted as positive along the crystal's net spin moment.", "By Löwdin's projections in the DFT code, Au's d orbitals hold 9.54 electrons, and dxy + dx²−y² − (dxz + dyz)/2 − dz² is −0.02, with z along the axis of Vzz. These counts move charge from anions to cations, so they compare only between sites with like neighbours, and to about 0.03 electron. A positive imbalance makes Vzz more positive, but uneven p orbitals, which aren't counted, often outweigh it.", "The isomer shift is against a source in Pt, from the density at the nucleus by a straight line that is fitted to the measured shifts of 12 sites. It misses those by nearly a fifth of their range, so the shift isn't given as a value."]}, "run_times": {"this_property": ["r²SCAN single point with electric field gradients (11 atoms, 576 k-points, spin-polarised): 3.9 min on 16 vCPUs (Intel Xeon).", "r²SCAN single point with electric field gradients on a coarser k-mesh as a check (11 atoms, 288 k-points, spin-polarised): 12 min on 4 vCPUs (Intel Xeon).", "r²SCAN single point, 2 runs (11 atoms, 288 k-points, spin-polarised): 1.9 to 4.3 min each on 16 vCPUs (AMD EPYC).", "Together these used 3.5 vCPU-hours."]}}